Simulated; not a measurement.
{"formula": "C6H20Cl2N4O4S", "space_group": "C2/c", "property": "electric field gradients and quadrupole couplings", "method": {"name": "r²SCAN+rVV10", "program": "dft", "known_error": "In our tests on 74 crystals, 83 quadrupole couplings of various elements lay typically 10% from the measured ones, and within 25% four times in five, though small ones can be far off."}, "notes": ["The gradients are for atoms at rest. Vzz is the tensor's principal value of largest size. A coupling is the size of eQVzz/h, for the isotope's tabulated quadrupole moment Q (Stone, IAEA, INDC(NDS)-0833, 2021). A site's number counts its element's sites in the structure's order.", "Our tests had no ²H, and no ¹⁴N in a molecule. Where water or a CH₃, NH₃ or NH₄ group turns, a measured coupling is an average, and can be far smaller.", "The remaining notes are on the crystal's structure and ground state.", "In a crystal of molecules, the gap in r²SCAN+rVV10 was typically 35 to 45% narrower than by G₀W₀ in our tests."], "caution": "Some of these results are doubtful; see the notes after them.", "structure": {"cell": {"a": 11.586, "b": 17.292, "c": 6.542, "beta": 90.03}, "sites": [["C", "8f", 0.1671, 0.0628, 0.2665], ["C", "8f", 0.176, 0.3691, 0.9127], ["C", "8f", 0.2025, 0.348, 0.5434], ["H", "8f", 0.1077, 0.2021, 0.3396], ["H", "8f", 0.1093, 0.0679, 0.397], ["H", "8f", 0.1203, 0.0595, 0.1225], ["H", "8f", 0.123, 0.42, 0.8896], ["H", "8f", 0.1251, 0.195, 0.0904], ["H", "8f", 0.1239, 0.3167, 0.9089], ["H", "8f", 0.15, 0.2966, 0.5661], ["H", "8f", 0.2231, 0.0128, 0.2839], ["H", "8f", 0.2252, 0.3733, 0.054], ["H", "8f", 0.231, 0.1577, 0.5733], ["O", "8f", 0.0166, 0.211, 0.5677], ["O", "8f", 0.1037, 0.1117, 0.7811], ["N", "8f", 0.1688, 0.2034, 0.2251], ["N", "8f", 0.2387, 0.1349, 0.2574], ["S", "4e", 0, 0.8399, 0.25], ["Cl", "8f", 0.1096, 0.4242, 0.4659]], "relaxed_in": "r²SCAN+rVV10", "starting_structure": "a measured one from the Crystallography Open Database"}, "values": {"sites": {"C1": {"Vzz_1e21_V_per_m2": 4.31, "asymmetry": 0.04}, "C2": {"Vzz_1e21_V_per_m2": 4.43, "asymmetry": 0.08}, "C3": {"Vzz_1e21_V_per_m2": -5.16, "asymmetry": 0.78}, "H1": {"Vzz_1e21_V_per_m2": 2.77, "asymmetry": 0.22, "isotope": "2H", "quadrupole_coupling_size_MHz": 0.191, "highest_NQR_line_MHz": 0.154}, "H2": {"Vzz_1e21_V_per_m2": 2.68, "asymmetry": 0.09, "isotope": "2H", "quadrupole_coupling_size_MHz": 0.185, "highest_NQR_line_MHz": 0.143}, "H3": {"Vzz_1e21_V_per_m2": 2.65, "asymmetry": 0.07, "isotope": "2H", "quadrupole_coupling_size_MHz": 0.183, "highest_NQR_line_MHz": 0.141}, "H4": {"Vzz_1e21_V_per_m2": 2.82, "asymmetry": 0.09, "isotope": "2H", "quadrupole_coupling_size_MHz": 0.195, "highest_NQR_line_MHz": 0.15}, "H5": {"Vzz_1e21_V_per_m2": 3.03, "asymmetry": 0.17, "isotope": "2H", "quadrupole_coupling_size_MHz": 0.209, "highest_NQR_line_MHz": 0.166}, "H6": {"Vzz_1e21_V_per_m2": 2.63, "asymmetry": 0.09, "isotope": "2H", "quadrupole_coupling_size_MHz": 0.182, "highest_NQR_line_MHz": 0.14}, "H7": {"Vzz_1e21_V_per_m2": 2.45, "asymmetry": 0.06, "isotope": "2H", "quadrupole_coupling_size_MHz": 0.169, "highest_NQR_line_MHz": 0.13}, "H8": {"Vzz_1e21_V_per_m2": 2.77, "asymmetry": 0.06, "isotope": "2H", "quadrupole_coupling_size_MHz": 0.192, "highest_NQR_line_MHz": 0.147}, "H9": {"Vzz_1e21_V_per_m2": 2.63, "asymmetry": 0.09, "isotope": "2H", "quadrupole_coupling_size_MHz": 0.182, "highest_NQR_line_MHz": 0.14}, "H10": {"Vzz_1e21_V_per_m2": 2.43, "asymmetry": 0.1, "isotope": "2H", "quadrupole_coupling_size_MHz": 0.168, "highest_NQR_line_MHz": 0.13}, "O1": {"Vzz_1e21_V_per_m2": 13.3, "asymmetry": 0.02, "isotope": "17O", "quadrupole_coupling_size_MHz": 8.26, "highest_NQR_line_MHz": 2.48}, "O2": {"Vzz_1e21_V_per_m2": 13.1, "asymmetry": 0.03, "isotope": "17O", "quadrupole_coupling_size_MHz": 8.1, "highest_NQR_line_MHz": 2.43}, "N1": {"Vzz_1e21_V_per_m2": 12.4, "asymmetry": 0.92, "isotope": "14N", "quadrupole_coupling_size_MHz": 6.14, "highest_NQR_line_MHz": 6.01}, "N2": {"Vzz_1e21_V_per_m2": 2.92, "asymmetry": 0.4, "isotope": "14N", "quadrupole_coupling_size_MHz": 1.44, "highest_NQR_line_MHz": 1.23}, "S": {"Vzz_1e21_V_per_m2": -1.07, "asymmetry": 0.73, "isotope": "33S", "quadrupole_coupling_size_MHz": 1.8, "highest_NQR_line_MHz": 0.977}, "Cl": {"Vzz_1e21_V_per_m2": 35.6, "asymmetry": 0.09, "Vzz_axis": "towards a neighbouring C", "isotope": "35Cl", "quadrupole_coupling_size_MHz": 70.2, "highest_NQR_line_MHz": 35.2}}}, "ground_state": {"method": "r²SCAN+rVV10", "program": "dft", "energy_above_hull_meV_per_atom": 286, "magnetic_order": "none"}, "notes_on_the_results": {"notes": ["Among the atoms of Cl, Vzz lies along 2 different directions.", "By Löwdin's projections, Cl's p orbital along the axis of Vzz holds 1.28 electrons, and the two across it 1.95 each on average. These counts move charge from anions to cations, so they compare only between sites with like neighbours, and to about 0.03 electron. In our tests such counts followed large changes of a gradient, but not always those of about 10%.", "Where the asymmetry is near 1, Vzz's sign and axis say little."]}, "run_times": {"this_property": ["r²SCAN+rVV10 single point with electric field gradients (74 atoms, 72 k-points): 23 s on 16 vCPUs (Intel Xeon).", "r²SCAN+rVV10 single point (74 atoms, 72 k-points): 36 s on 16 vCPUs (Intel Xeon).", "Together these used 16 vCPU-minutes."]}}